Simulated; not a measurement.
{"formula": "Ag2Mg3I8", "space_group": "C2/m", "property": "relaxed structure and formation energy", "method": {"name": "r²SCAN+rVV10", "program": "our DFT code", "known_error": "On layered crystals in our tests, it missed measured formation enthalpies by 0.08 eV per atom and volumes by 1.9% on average. Its competing phases and elements may have used any of our builds. Put on one zero, their energies agreed within 0.13 meV per atom in nine of ten, but about one magnetic run in fifty ended in another state."}, "notes": ["A learned potential took the relaxation's first steps, and DFT finished it. No distortion of lower symmetry was looked for, except any that an order of spins or orbitals brings, so the crystal may be unstable against one.", "The values with spin–orbit coupling rest on a further run, with no atom moved. All the others leave it out. In our tests on six compounds, our DFT code and VASP differed by 0.01 eV per atom on average in the coupling's effect on the formation energy.", "The hull is built from a list of measured and predicted phases of these elements, in the same method. Most of those were relaxed by a learned potential and then loosely by DFT, which in a few left the potential's cell as it was.", "In our tests the cohesive energies of 22 transition metals missed by 0.4 eV per atom on average, and a compound carries its elements' errors in proportion.", "A label such as Mg1 counts that element's sites, in the structure's order.", "The formation energy is relative to fcc Ag, hcp Mg and solid I₂.", "Our list of phases has no other structure of this formula, so none was compared.", "r²SCAN+rVV10 puts Cu's and Ag's filled d levels too high, so such a compound's gap is typically 1 to 2 eV too narrow, and can close.", "With spin–orbit coupling a gap in r²SCAN+rVV10 is usually too narrow, so it needn't be nearer the real one than the gap without."], "structure": {"cell": {"a": 14.65, "b": 8.618, "c": 7.437, "beta": 110.47}, "sites": [["Ag", "4i", 0.3921, 0, 0.932], ["Mg", "2a", 0, 0, 0], ["Mg", "4h", 0, 0.2481, 0.5], ["I", "4i", 0.1224, 0, 0.7536], ["I", "4i", 0.3741, 0, 0.2859], ["I", "8j", 0.121, 0.2272, 0.2644]], "relaxed_in": "r²SCAN+rVV10", "before_relaxation": {"source": "a calculated one from the Alexandria database", "space_group": "C2/m", "cell": {"a": 16.117, "b": 8.677, "c": 7.511, "beta": 108.89}, "sites": [["Ag", "4i", 0.4009, 0, 0.9393], ["Mg", "2a", 0, 0, 0], ["Mg", "4h", 0, 0.2474, 0.5], ["I", "4i", 0.1083, 0, 0.7458], ["I", "4i", 0.3842, 0, 0.2936], ["I", "8j", 0.1123, 0.2273, 0.2588]]}}, "values": {"formation_energy_eV_per_atom": -0.904, "energy_above_hull_meV_per_atom": 25, "cohesive_energy_eV_per_atom": 2.7, "band_gap_eV": 3.11, "gap_is_direct": false, "least_direct_gap_eV": 3.2, "density_g_per_cm3": 4.92, "volume_Å3_per_atom": 33.83, "magnetic_order": "none", "formation_energy_with_spin_orbit_eV_per_atom": -0.887, "band_gap_with_spin_orbit_eV": 2.9, "least_direct_gap_with_spin_orbit_eV": 2.97, "dimensions_of_bonding": 2, "is_polar": false, "nearest_neighbours_Å": {"Ag–I": 2.74, "Mg–I": 2.9}, "neighbours": {"Ag": "4 I (3 at 2.74 and 1 at 3.70 Å) and 1 Ag at 2.96 Å [AgI₄, all to one side, with angles of 84, 87, 118 and 120°; 2 more I at 4.13 Å]", "Mg1": "6 I (4 at 2.90 and 2 at 2.98 Å) [MgI₆ octahedron, angles 85 to 95°]", "Mg2": "6 I (2 at 2.90, 2 at 2.93 and 2 at 3.00 Å) [MgI₆ octahedron, angles 84 to 97°]", "I1": "3 Mg (1 at 2.98 and 2 at 3.00 Å) and 1 Ag at 3.70 Å", "I2": "1 Ag at 2.74 Å and 2 Mg at 2.93 Å", "I3": "1 Ag at 2.74 Å and 2 Mg at 2.90 Å"}, "lowest_mixture_of_other_formulas": [{"formula": "MgI2", "space_group": "P-3m1", "share_of_atoms": 0.692, "formation_energy_eV_per_atom": -1.223, "structure_is_from": "the Materials Project"}, {"formula": "AgI", "space_group": "P6_3mc", "share_of_atoms": 0.308, "formation_energy_eV_per_atom": -0.269, "structure_is_from": "the Materials Project"}], "energy_above_that_mixture_meV_per_atom": 25}, "notes_on_the_results": {"notes": ["Through its 4 I, Ag shares corners with 9 Mg. Through its 6 I, each Mg shares edges with 4 Mg, and corners with 6 Ag.", "The strongest bonds, judged by their lengths, form layers, and the shortest contact between those is Ag–I at 3.70 Å.", "No moments survive from a start with parallel spins.", "The band gap is indirect, from a point near k = (0.56, 0, 0.11) to the zone-boundary point k = (0, 0, 0.5). The least direct gap lies at Γ. Here k is in the reciprocal axes of the conventional cell."]}, "run_times": {"relaxation_and_ground_state": ["The learned potential PET-MAD, first guess at the structure, which DFT may not use (13 atoms): 19 s on 4 vCPUs (AMD EPYC).", "Our DFT code, r²SCAN+rVV10 single point, 2 runs (13 atoms): 22 s (18 k-points) and 39 s (24 k-points, spin-polarised) on 4 vCPUs (Intel Xeon).", "Our DFT code, r²SCAN+rVV10 relaxation, 2 runs (13 atoms): 13 s (24 k-points, 6 steps) and 14 s (105 k-points, 2 steps) on 16 vCPUs (Intel Xeon).", "Our DFT code, r²SCAN+rVV10 single point with band energies, 3 runs (13 atoms, 24 k-points): from 13 s (bands at 43 k-points) to 25 s (bands at 33 k-points) on 16 vCPUs (Intel Xeon), summing to 59 s.", "Our DFT code, r²SCAN+rVV10+SOC single point with band energies, 2 runs (13 atoms, 18 k-points): 22 s (bands at 12 k-points) and 31 s (with a search for the band edges over many further k-points) on 16 vCPUs (Intel Xeon).", "Together these used 42 vCPU-minutes."]}}